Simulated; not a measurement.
{"formula": "PbTi2O5", "space_group": "Pmmn", "property": "electronic permittivity and Born charges", "method": {"name": "HSE06 perturbation theory, with the ions held, on the structure from r²SCAN", "program": "dft", "known_error": "In our tests of HSE06 on 19 crystals without moments, the electronic permittivity was typically 2% from the measured one, and at worst 35% too low."}, "notes": ["The indices and the reflectance, at normal incidence, hold well below the gap and above the vibrations, and the polarisability is by Clausius and Mossotti's relation. A single permittivity is a mean over directions, and the single index and the reflectance follow from the mean electronic permittivity. The principal indices are listed lowest first, and the birefringence is their spread.", "Tensors have x along a and y in the plane of a and b, and a Born tensor is that of the atom at its site's listed position, with a row for each direction of the field. An element's sites are numbered in the structure's order.", "The structure's stability wasn't tested in HSE06.", "The values leave out spin–orbit coupling.", "The remaining notes are on the crystal's structure and ground state.", "The gap in r²SCAN is typically 20 to 30% too narrow, by our tests."], "structure": {"origin_choice": 2, "cell": {"a": 3.744, "b": 11.586, "c": 5.071}, "sites": [["Pb", "2a", 0.25, 0.25, 0.1214], ["Ti", "4e", 0.25, 0.5954, 0.3965], ["O", "2b", 0.25, 0.75, 0.5317], ["O", "4e", 0.25, 0.0744, 0.4881], ["O", "4e", 0.25, 0.6158, 0.0637]], "relaxed_in": "r²SCAN", "starting_structure": "a calculated one, made by putting other elements into a structure from the Materials Project or the Crystallography Open Database and relaxing it with the learned potential PET-OMat"}, "values": {"electronic_permittivity": 4.5, "refractive_index": 2.12, "principal_refractive_indices": [2.092, 2.127, 2.145], "birefringence": 0.054, "reflectance_below_the_gap": 0.129, "electronic_polarisability_Å3_per_formula_unit": 14.1, "electronic_permittivity_tensor": [[4.53, 0, 0], [0, 4.38, 0], [0, 0, 4.6]], "born_charges_e": [{"site": "Pb", "mean": 3.51, "tensor": [[4.14, 0, 0], [0, 2.87, 0], [0, 0, 3.53]]}, {"site": "Ti", "mean": 4.42, "tensor": [[4.4, 0, 0], [0, 4.79, -0.6], [0, 0.33, 4.08]]}, {"site": "O1", "mean": -2.78, "tensor": [[-2.12, 0, 0], [0, -3.82, 0], [0, 0, -2.4]]}, {"site": "O2", "mean": -2.65, "tensor": [[-3.75, 0, 0], [0, -2.87, -0.29], [0, 0.01, -1.32]]}, {"site": "O3", "mean": -2.14, "tensor": [[-1.67, 0, 0], [0, -1.44, 1.06], [0, 0.74, -3.33]]}]}, "ground_state": {"method": "r²SCAN", "program": "dft", "energy_above_hull_meV_per_atom": 39, "magnetic_order": "none"}, "run_times": {"this_property": ["HSE06 single point (16 atoms, 24 k-points): 11 s on 16 vCPUs (AMD EPYC).", "HSE06 DFPT permittivity and Born charges with their ground state (16 atoms, 24 k-points, further k-points of its own for the field's response): 56 s on 16 vCPUs (AMD EPYC).", "Together these used 18 vCPU-minutes."]}}